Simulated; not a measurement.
{"formula": "Rb2GaF5", "space_group": "P4/mmm", "property": "Bader charges", "method": {"name": "r²SCAN, with Bader's analysis of the density", "program": "our DFT code", "known_error": "In our tests on over 100 crystals, our DFT code's and VASP's mean charges of an element differed by 0.01 e in the median, and by about 0.3 e at most, in perchlorates, where our DFT code's match a calculation with all the electrons."}, "notes": ["A Bader charge is not an oxidation state: in a salt it's usually smaller, and in an alloy it also counts how the atoms share the space.", "Our own script averages the atoms' charges, and gives any maximum of the density on a bond between two like atoms of a non-metal or metalloid to those atoms.", "The remaining notes are on the crystal's structure and ground state.", "The gap of a halide in r²SCAN is typically 25 to 35% too narrow, by our tests."], "caution": "The crystal's structure or ground state is in some doubt; see the notes after the results.", "structure": {"cell": {"a": 6.188, "c": 3.912}, "sites": [["Rb", "2e", 0, 0.5, 0.5], ["Ga", "1a", 0, 0, 0], ["F", "1b", 0, 0, 0.5], ["F", "4j", 0.2136, 0.2136, 0]], "relaxed_in": "r²SCAN", "starting_structure": "a calculated one, made by putting other elements into a structure from the Materials Project or the Crystallography Open Database and relaxing it with the learned potential PET-OMat"}, "values": {"mean_charges_e": {"Rb": 0.92, "Ga": 2.18, "F": -0.8}, "mean_basin_volumes_Å3": {"Rb": 25.3, "Ga": 6.4, "F": 15.4}}, "ground_state": {"method": "r²SCAN", "program": "our DFT code", "energy_above_hull_meV_per_atom": 8, "magnetic_order": "none"}, "notes_on_the_results": {"notes": ["The basins leave out 11% of the cell, where the density is under 0.001 electrons per bohr³.", "The remaining notes are on the crystal's structure and ground state.", "The crystal lies 8 meV per atom above another structure of this formula, one built by analogy with a form of Rb₂CrF₅, in space group Pnma."]}, "run_times": {"this_property": ["Our DFT code, r²SCAN single point with Bader charges (8 atoms, 250 k-points): 9 s on 4 vCPUs (Intel Xeon)."]}}